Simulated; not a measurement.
{"fragment": "CH3CCHCCH3", "formula": "C5H7", "face": "Al₃Sc(111)", "about": "Part of a network of reactions for the thermal atomic layer deposition of Al3Sc on itself. The slab was cut from the crystal at rev-vdW-DF2's lattice (a = 4.094 Å), and is 7.3 Å thick, with its lowest 50% of atoms held and Al and Sc outermost. In rev-vdW-DF2 it had the lowest surface energy of 9 endings of 5 low-index faces that aren't polar, each in its smallest cell, at chemical potentials midway between those of the film's equilibria with its two neighbouring solids. In rev-vdW-DF2's tests of this slab with Cl, CO and an adatom, a finer k-mesh than the energies' moved an energy of adsorption by up to 0.03 eV (2.3%), a wider cell (where the site was the same) by 0.04 eV (2.8%), and more held layers by 0.11 eV (7.6%), where the percentages are of those energies' mean size.", "method": "Plane-wave PAW DFT. rev-vdW-DF2 made the structures and vibrations, from starts that learned potentials proposed, and r²SCAN+rVV10, optB88-vdW and RPBE are single points on those structures. optB88-vdW is close kin to rev-vdW-DF2, so their agreement shows little, and RPBE has no dispersion, so it binds large fragments too weakly. A star marks what is adsorbed. Each fragment is alone in its cell on a clean face, where a film that grows is crowded and rough. Energies are electronic, with no zero-point energy unless they say so. The slab is Al48Sc16, with its lowest 32 atoms held, in a cell of 1.16 nm² by 22.5 Å, with a dipole correction. Its k-mesh is 2×2 shifted for structures and 3×3 shifted for energies, which are extrapolated from a Gaussian smearing of 0.2 eV. Each energy had a search for lower electronic states. rev-vdW-DF2's also tested for a magnet, and the other methods have spin only where it found one. Free molecules and solids were relaxed in rev-vdW-DF2 too, in cells and meshes of their own, and each method has one cutoff for them and the slab. Atoms count as bonded within 1.22 times the sum of their covalent radii plus 0.1 Å, and hollows of different stacking aren't told apart. Wavenumbers are with the slab held still, so by the reduced mass the stretch of a bond to one of its atoms is too low, by up to about half where that atom is much the lighter.", "search": "The learned potential PET-MAD relaxed 112 starts, which were made by docking it at random sites. It then tried 96 changes to the lowest. Another learned potential relaxed 144 more starts. DFT relaxed 2 of the proposed structures.", "known_errors": ["Against 9 binding energies of H, O and small molecules on Ru, Rh and Ir, derived from measurements, the mean absolute error was 0.33 eV (29% of the mean size) in rev-vdW-DF2, 0.49 (43%) in r²SCAN+rVV10, 0.33 (29%) in optB88-vdW and 0.29 (25%) in RPBE. In rev-vdW-DF2, all of them were too strong. RPBE's error is mostly that of NH₃ and two alkanes, which it binds too weakly or not at all. In rev-vdW-DF2, 7 differences between them of over 0.2 eV (0.61 on average) were 25% off, and 100% had the right sign. So rev-vdW-DF2 missed our pass mark (0.2 eV and 25%, with differences under 50% off and 85% right in sign). Trends between faces are barely tested. No measured case had a halogen, a precursor or a large ligand, or was on Mo or a compound.", "A random 75 early fragments were searched again, about three times as hard and from another seed. In rev-vdW-DF2 that found a state over 0.1 eV lower (3% of a mean formation energy) in 6 of them, by at most 0.8 eV. The larger ones among them had had about 50 to 65 starts on PET-MAD, where later ones have 112."], "first_starts_that_became_something_else_on_PET-MAD": {"cyclo[C(CH3)C(CH3)CH]*": 3, "CH3CCCCH3* + H*": 3}, "formation_energy_eV": {"reaction": "5 CH4(g) → CH3CCHCCH3* + 6.5 H2(g)", "rev-vdW-DF2": 3.9, "r²SCAN+rVV10": 4.42, "optB88-vdW": 3.86, "RPBE": 5.67, "range": "1.81 eV, 41% of their mean size (0.56 eV without RPBE)", "signs": "agree"}, "in_rev-vdW-DF2": {"bonded": "C to 1 Sc (×2); H to 1 Sc (×2); C to 2 Al and 1 Sc (×2); C to 1 Al", "bonds_to_the_slab_Å": {"C1–Sc(s)": [2.62], "H4–Sc(s)": [2.17], "C5–Al(s)": [2.17, 2.23], "C5–Sc(s)": [2.34], "C6–Al(s)": [2.36], "C8–Al(s)": [2.17, 2.23], "C8–Sc(s)": [2.34], "C9–Sc(s)": [2.62], "H11–Sc(s)": [2.17]}, "own_bonds_Å": {"C1–C5": 1.53, "C5–C6": 1.42, "C6–C8": 1.42, "C8–C9": 1.53}, "bader_charge_e": -2.27, "bader_charges_e": {"C1": -0.03, "C5": -1.05, "C6": -0.1, "C8": -1.05, "C9": -0.03}, "work_function_eV": {"clean": 4.43, "with_it": 3.8}, "d_band_centre_of_the_bonded_atoms_when_clean_eV": 1.95, "largest_move_of_a_slab_atom_Å": 0.19, "wavenumbers_cm-1": "110 129 170 178 200 215 253 273 278 336 361 505 538 835 919 931 974 986 1060 1077 1205 1228 1356 1358 1360 1386 1390 1496 1498 2702 2703 2929 2931 2935 2984 2984", "poses_and_their_eV_above_it_on_the_structures_mesh": [["C to 1 Sc (×2); H to 1 Sc (×2); C to 2 Al and 1 Sc (×2); C to 1 Al", 0.0], ["C to 1 Sc (×2); H to 1 Sc (×2); C to 2 Al and 1 Sc (×2); C to 1 Al", 0.13]], "structure_Å": "C1 0.00 0.00 2.39; H2 0.81 0.13 3.12; H3 -0.94 -0.20 2.93; H4 -0.18 1.02 1.96; C5 0.31 -1.12 1.40; C6 0.93 -2.24 2.02; H7 1.02 -2.19 3.12; C8 1.60 -3.33 1.40; C9 2.41 -4.15 2.39; H10 2.93 -3.51 3.12; H11 3.22 -4.81 1.96; H12 1.78 -4.88 2.93; Sc(s) 0.32 0.66 -0.12; Al(s) -1.19 -1.80 0.00; Al(s) 1.93 -1.66 -0.05; Sc(s) 3.14 -4.22 -0.12; Al(s) 0.25 -4.30 0.00"}, "run_times": ["a search for a fragment's poses with the learned potential PET-MAD (76 atoms): 563 s on 16 vCPUs (Intel Xeon).", "relaxations with a learned potential, and not DFT (76 atoms): 22 s on one shared H100.", "rev-vdW-DF2 relaxation of a slab, 3 runs (64 to 76 atoms): 17 to 111 s each on 16 vCPUs (AMD EPYC, Intel Xeon).", "rev-vdW-DF2 single point on a slab, with a search for lower electronic states, 3 runs (64 to 76 atoms): 12 to 209 s each on 16 vCPUs (AMD EPYC, Intel Xeon).", "r²SCAN+rVV10 single point on a slab, with a search for lower electronic states, 2 runs (64 to 76 atoms): 69 to 363 s each on 16 vCPUs (AMD EPYC, Intel Xeon).", "optB88-vdW single point on a slab, with a search for lower electronic states, 2 runs (64 to 76 atoms): 29 to 350 s each on 16 vCPUs (AMD EPYC, Intel Xeon).", "RPBE single point on a slab, with a search for lower electronic states, 2 runs (64 to 76 atoms): 22 to 25 s each on 16 vCPUs (AMD EPYC).", "rev-vdW-DF2 force constants of an adsorbate by finite differences in the DFT code, 2 runs (76 atoms): 338 to 422 s each on 16 vCPUs (AMD EPYC, Intel Xeon)."]}